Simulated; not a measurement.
{"formula": "Lu6Ge4O17", "space_group": "P2/c", "property": "point defect", "of": {"defect": "O vacancy", "site": ["O", "2e", 0, 0.5296, 0.25]}, "method": {"name": "HSE06 supercell at one k-point, with the atoms held where r²SCAN left them after a search in PBEsol, and corrected for its size", "program": "VASP 6.6.1, with our DFT code for the band gap and the permittivities, and pydefect 0.10.1 for the correction", "known_error": "Seven anion vacancies' levels were 0.5 eV from measured ones on average."}, "notes": ["The remaining notes are on the crystal's structure and ground state.", "The gap in r²SCAN is typically 20 to 30% too narrow, by our tests."], "caution": "Some of these results are doubtful; see the notes after them.", "values": {"host_band_gap_eV": 5.38, "stable_charges": [2, 0], "further_charges_may_be_stable": true, "transition_levels": [{"charges": "+2/0", "above_valence_band_eV": 2.17, "below_conduction_band_eV": 3.21}]}, "structure": {"cell": {"a": 10.89, "b": 6.868, "c": 10.528, "beta": 111.58}, "sites": [["Lu", "4g", 0.073, 0.1617, 0.4266], ["Lu", "4g", 0.3304, 0.4053, 0.6946], ["Lu", "4g", 0.4515, 0.2533, 0.0256], ["Ge", "4g", 0.117, 0.3613, 0.8967], ["Ge", "4g", 0.2764, 0.0761, 0.229], ["O", "2e", 0, 0.5296, 0.25], ["O", "4g", 0.0549, 0.1558, 0.9488], ["O", "4g", 0.1286, 0.1426, 0.2482], ["O", "4g", 0.1461, 0.4477, 0.5128], ["O", "4g", 0.2573, 0.1122, 0.6119], ["O", "4g", 0.2597, 0.3239, 0.8623], ["O", "4g", 0.344, 0.2764, 0.1722], ["O", "4g", 0.4005, 0.0222, 0.3872], ["O", "4g", 0.4855, 0.4229, 0.6126]], "relaxed_in": "r²SCAN", "starting_structure": "a measured one from the Crystallography Open Database"}, "ground_state": {"method": "r²SCAN", "program": "our DFT code", "energy_above_hull_meV_per_atom": 14, "magnetic_order": "none"}, "notes_on_the_results": {"notes": ["Charges from +2 to 0 were calculated, in a supercell of 108 atoms whose images lie 12.0 Å apart. There, at one mean-value k-point, away from Γ, VASP relaxed nine defect structures with PBEsol, and then, with r²SCAN, the best at each charge that the defect held. A relaxation stops, often at its first step in the second functional, once it is predicted to gain under 4 meV more in the first or 8 meV in the second, and that gain is counted. One that runs out of steps may have up to 50 meV left. The size correction (after Kumagai and Oba) uses a static permittivity of 9.1 to 12.0 by axis. Of three sites it is on the one that is lowest at a charge of +2, by 0.25 and 0.38 eV in PBEsol. Its other charges were started only there, and on another site its levels may differ. Of the nine sites that O has, only three were calculated.", "VASP then ran HSE06 on three of the defect's structures and on the perfect cell, with the atoms held. Those are the states that were stable in r²SCAN or might become so, and the hybrid hasn't tested any other charge. The valence-band top is the perfect cell's highest level, moved by r²SCAN's step from its k-point to the true top, and the gap of 5.4 eV is HSE06's by our DFT code.", "As the Fermi level rises through the gap, the defect's charge goes from +2 to 0. (+2/0) lies 2.17 eV above the valence-band top and 3.21 eV below the conduction-band bottom. It takes more than one electron at once (negative U), and there the charge +1 lies 0.91 eV higher. No negative state was found to be stable in the gap.", "Counting from the valence-band top, the study from r²SCAN's energies, in the same gap, has (+2/0) at 2.04 eV.", "At a charge of +2, its 2 nearest Ge (at first 1.77 Å away) move about 0.7 Å outwards. At a charge of 0, its 2 nearest Ge (at first 1.77 Å away) move about 0.3 Å inwards.", "No run was made at a negative charge, since the search stops where PBEsol shows no level of the defect's own for more electrons, so such a state isn't ruled out.", "HSE06 often makes so wide a gap too narrow, by a few tenths of an eV or, in the widest, by over 2 eV, so levels may lie further from one edge or both than is given, and one just inside the true gap may be missed."]}, "run_times": {"this_property": ["Our DFT code, r²SCAN single point (54 atoms, 18 k-points): 12 s on 16 vCPUs (AMD EPYC).", "Our DFT code, HSE06 single point with band energies (54 atoms, 12 k-points, bands at 2 k-points): 5.2 min on 32 vCPUs (AMD EPYC).", "Our DFT code, r²SCAN single point with band energies (54 atoms, 45 k-points, bands at 4 k-points): 24 s on 16 vCPUs (AMD EPYC).", "Our DFT code, r²SCAN DFPT Γ-point phonons, permittivity and Born charges with their ground state (54 atoms, 18 k-points, further k-points of its own for the field's response): 8.8 min on 16 vCPUs (AMD EPYC).", "pydefect, finite-size charge corrections, 10 runs: 2 to 4 s each on 4 vCPUs, summing to 29 s.", "Its runs, timed or not, include those on the perfect crystal, and the semilocal search for the defect's structures."]}}